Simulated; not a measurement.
{"formula": "Mg4Ni5Sn6", "space_group": "R3m", "property": "orbital make-up of the electronic states", "method": {"name": "r²SCAN, with Löwdin's projections of the states", "program": "our DFT code", "known_error": "In our tests on 61 crystals, our DFT code and VASP agreed within 0.05 eV on a centre and 1 point on a share nine times in ten, but another choice of orbitals often changes a share by 10 to 60% of itself, and typically moves a centre by 0.1 eV, or by 0.3 for an early metal's d and 0.7 for a metal's p."}, "notes": ["Our DFT code projects the states on free atoms' orbitals, made orthogonal by Löwdin's method, and our own script averages over energy, so counts and shares are approximate.", "A shell's centre is the mean energy of the middle 80% of its filled states, over all its element's atoms, and its marks are the means around their 10% and 90% points. Its count includes its share of the bonds, so a formally empty shell has one too.", "Energies are from the Fermi level, and states are counted down to −12 eV, or −17 for Sn 5s and Sn 5p. A shell may have gaps between its marks, so its centre is a mean and needn't be a level. Weight in a distant band can pull a mark far out, and the centre too.", "Densities of states are of both spins, and are converged to about 5%, except beside narrow peaks and in dips. Those at the Fermi level are averaged over about 0.1 eV, so beside a steep edge they take in its tail.", "The rest of the states lies in shells that aren't named, such as most elements' outer s, or in no orbital, as between the atoms. Most metals' empty p shells aren't projected on, so their neighbours' counts and shares take in part of that weight.", "These states are calculated without spin–orbit coupling, which would split Sn 5p.", "The remaining notes are on the crystal's structure and ground state.", "r²SCAN puts grey tin, the reference for Sn, about 0.1 eV per atom too far below white tin, the metal (against the real difference in Mehl et al., arXiv:2010.07168). So a metal's formation energy can be about 0.1 eV too high for each Sn atom, as our fit to measured intermetallics also finds, with a wide scatter. That changes its energy above the hull only where elemental Sn is a competing phase."], "structure": {"cell": {"a": 4.3, "c": 52.85}, "sites": [["Mg", "3a", 0, 0, 0], ["Mg", "3a", 0, 0, 0.1973], ["Mg", "3a", 0, 0, 0.3984], ["Mg", "3a", 0, 0, 0.7981], ["Ni", "3a", 0, 0, 0.0489], ["Ni", "3a", 0, 0, 0.2498], ["Ni", "3a", 0, 0, 0.4481], ["Ni", "3a", 0, 0, 0.6479], ["Ni", "3a", 0, 0, 0.8477], ["Sn", "3a", 0, 0, 0.0985], ["Sn", "3a", 0, 0, 0.3015], ["Sn", "3a", 0, 0, 0.4977], ["Sn", "3a", 0, 0, 0.5987], ["Sn", "3a", 0, 0, 0.6987], ["Sn", "3a", 0, 0, 0.8963]], "relaxed_in": "r²SCAN", "starting_structure": "a guess, made by putting other elements into another crystal's structure, and relaxing or resizing it with learned potentials"}, "values": {"filled_shells": {"Ni 3d": {"electrons_per_atom": 9.0, "centre_eV": -1.8, "lower_mark_eV": -2.8, "upper_mark_eV": -1.0}, "Sn 5s": {"electrons_per_atom": 1.6, "centre_eV": -7.54, "lower_mark_eV": -9.6, "upper_mark_eV": -3.2}, "Sn 5p": {"electrons_per_atom": 3.2, "centre_eV": -2.99, "lower_mark_eV": -6.1, "upper_mark_eV": -0.6}}, "states_at_the_fermi_level_per_eV_per_atom": 0.46, "mean_states_per_eV_per_atom_in_ranges_from_the_fermi_level": {"−1.5 to 0 eV": 0.86, "−0.3 to 0 eV": 0.48, "0 to 0.3 eV": 0.42, "0 to 1.5 eV": 0.33}, "shares_at_the_fermi_level_percent": {"Sn 5p": 47, "Ni 3d": 34, "Sn 5s": 4, "the rest": 15}, "states_at_the_fermi_level_per_eV_per_atom_of_its_element": {"Ni 3d": 0.46, "Sn 5s": 0.049, "Sn 5p": 0.54}}, "ground_state": {"method": "r²SCAN", "program": "our DFT code", "energy_above_hull_meV_per_atom": 5, "magnetic_order": "none"}, "notes_on_the_results": {"notes": ["Within 1.5 eV of the Fermi level the density of states, per eV and atom and averaged over about 0.1 eV, is highest (2.97) at the lower end of that range. Within 1.5 eV of the Fermi level it is lowest (0.25) at +1.45 eV."]}, "run_times": {"this_property": ["Our DFT code, r²SCAN single point with density of states (15 atoms, 10×10×10 k-mesh, 18×18×18 k-mesh for the density of states): 3.6 min on 16 vCPUs (AMD EPYC)."]}}